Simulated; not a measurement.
{"formula": "Sc6TeO12", "space_group": "R-3", "property": "effective masses", "method": {"name": "r²SCAN without spin–orbit coupling or phonons, as the bare bands' conductivity masses, averaged over each edge's carriers at 300 K", "program": "The DFT code and BoltzTraP2 26.3.1"}, "notes": ["A carrier's mass is the harmonic mean over directions.", "The distance to the next band is the least at one k-point, among the states within 0.1 eV of the edge.", "The remaining notes are on the crystal's structure and ground state.", "The gap in r²SCAN is typically 20 to 30% too narrow, by our tests."], "caution": "Some of these results are doubtful; see the notes after them.", "structure": {"cell": {"a": 9.253, "c": 8.736}, "sites": [["Sc", "18f", 0.0341, 0.249, 0.64], ["Te", "3a", 0, 0, 0], ["O", "18f", 0.0252, 0.2182, 0.3959], ["O", "18f", 0.0286, 0.1881, 0.8821]], "relaxed_in": "r²SCAN", "starting_structure": "a calculated one from the Materials Cloud three-dimensional crystals database, as copied in the data set Massive Atomic Diversity"}, "values": {"electron_mass_mₑ": 2.5, "electron_masses_by_direction_mₑ": {"in the ab plane": 1.9, "along c": 6.7}, "electron_density_of_states_mass_mₑ": 3.0, "effective_density_of_conduction_states_at_300_K_per_cm3": 1.3e+20, "conduction_bottom_at": "Γ", "distance_to_the_next_conduction_band_eV": 0.69, "hole_mass_mₑ": 4.4, "hole_masses_by_direction_mₑ": {"in the ab plane": 5.4, "along c": 3.1}, "hole_density_of_states_mass_mₑ": 7.4, "effective_density_of_valence_states_at_300_K_per_cm3": 5e+20, "valence_top_at": "Γ", "distance_to_the_next_valence_band_eV": 0.03}, "ground_state": {"method": "r²SCAN", "program": "dft", "energy_above_hull_meV_per_atom": 0, "magnetic_order": "none"}, "notes_on_the_results": {"on_the_method": {"known_error": "We have no test on bands as narrow as its holes', whose masses depend strongly on the functional, and whose real carriers often hop as small polarons, while in our tests the electrons' masses of 12 semiconductors were 8% off HSE06's."}}, "run_times": {"this_property": ["r²SCAN single point with band energies, 5 runs (19 atoms, 54 k-points): from 4 s (bands at 50 k-points) to 24 s (bands at 320 k-points) on 16 vCPUs (AMD EPYC), summing to 66 s.", "BoltzTraP2, band interpolation and Boltzmann transport (19 atoms, 6 bands, 579 irreducible k-points): 7 s on 4 vCPUs (AMD EPYC).", "Together these used 18 vCPU-minutes."]}}